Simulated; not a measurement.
{"material": "amorphous Hf₂La₂O₇ on Si", "family": "amorphous insulators on silicon, germanium and other cubic channels", "design": {"channel": "Si", "host": "Hf", "guest": "La", "share": 0.5, "nitrogen": 0}, "what": "one cell of amorphous Hf₂La₂O₇", "formula": "Hf18La18O63", "method": "Quenched from the melt with the learned potential PET-MAD, which also gave the vibrations, and relaxed with its cell in r²SCAN (our DFT code). The gap with vibrations is from one snapshot, so its difference from the gap at rest is noisy. A gap is at Γ. It passes over one filled level for every 20 anions, and up to as many empty ones that are spread over fewer than ten atoms. The optical permittivity is from r²SCAN in VASP.", "check_against_measurements": {"summary": "This method failed its check, against internal photoemission from one group on 12 channels and photoemission from seven groups on silicon. Between channels, a change in the insulator's conduction edge over the channel's valence edge was 0.68 eV off (root mean square), where 0.5 was allowed and predicting no change gives 0.70. A change of insulator was 0.69 eV off for electrons, against 0.64, and 0.87 for holes, against 0.92. Without silica, both were about twice as far off as predicting no change. Against internal photoemission, the conduction edges of insulators other than silica lay 0.5 eV too low on silicon, on average, and 0.5 eV too high on germanium. Barriers for holes were 0.7 eV too high on average, and Al₂O₃'s and HfO₂'s on silicon 0.9 to 2.3 eV too high. Nine of the alloy channels weren't compared, SiGe among them. The channel's gap, which the barrier for electrons subtracts, is unchecked, as are the density, the permittivity and the bonds.", "properties": {}}, "caveats": ["By our own rule, a cell is partly crystallised if its cations' strongest Bragg peak is over half a perfect crystal's. Glassy ones have 0.15 to 0.4 of it, and some lie between.", "The hybrid's gaps of these glasses can miss those of real films by about 2 eV either way. Silica's is 9.9 eV against a measured 8.9 (Afanas'ev and Stesmans, 2000)."], "quench_ps": 14.4, "partly_crystallised": false, "density_g_cm3": 7.615, "optical_permittivity_zz": 4.164, "gap_ev": {"r2scan": 3.974, "hse06": 5.005, "dielectric_dependent_pbe0": 5.668, "dielectric_dependent_pbe0_with_vibrations": 5.715}, "cations": {"Hf": {"anions_around": 5.944, "median_bond_angstrom": 2.095}, "La": {"anions_around": 7.167, "median_bond_angstrom": 2.486}}, "largest_force_left_ev_angstrom": 0.033, "structure_from_learned_potential": {"lattice_angstrom": [[11.326, 0.0, 0.0], [0.0, 11.326, 0.0], [0.0, 0.0, 11.326]], "sites_fractional": [["La", 0.4277, 0.2365, 0.5732], ["La", 0.6791, 0.7221, 0.4942], ["O", 0.0489, 0.9733, 0.4905], ["Hf", 0.8421, 0.1315, 0.9639], ["Hf", 0.9141, 0.58, 0.3747], ["O", 0.9932, 0.4246, 0.3004], ["La", 0.604, 0.191, 0.2162], ["Hf", 0.8013, 0.6865, 0.1009], ["O", 0.4936, 0.4533, 0.5496], ["O", 0.6765, 0.3067, 0.4856], ["La", 0.4181, 0.6225, 0.1932], ["O", 0.1589, 0.6816, 0.6416], ["O", 0.8795, 0.5167, 0.0674], ["Hf", 0.1332, 0.7319, 0.159], ["O", 0.8397, 0.2762, 0.0646], ["O", 0.7351, 0.4513, 0.8836], ["O", 0.4527, 0.8371, 0.1134], ["La", 0.0765, 0.4084, 0.102], ["O", 0.2458, 0.2257, 0.8186], ["O", 0.8094, 0.9672, 0.847], ["Hf", 0.363, 0.5606, 0.5895], ["La", 0.734, 0.3462, 0.6821], ["O", 0.1941, 0.8315, 0.0182], ["O", 0.9701, 0.0349, 0.0364], ["O", 0.5471, 0.6103, 0.3509], ["O", 0.6832, 0.0883, 0.0238], ["O", 0.4245, 0.0547, 0.6867], ["O", 0.9854, 0.2157, 0.5474], ["Hf", 0.3135, 0.2683, 0.2675], ["O", 0.0849, 0.8855, 0.2539], ["La", 0.6135, 0.0766, 0.7916], ["O", 0.0236, 0.6576, 0.8332], ["Hf", 0.7365, 0.804, 0.785], ["O", 0.2165, 0.2503, 0.1093], ["Hf", 0.6033, 0.4421, 0.394], ["La", 0.8669, 0.2755, 0.3788], ["La", 0.1058, 0.3268, 0.7009], ["La", 0.1472, 0.0511, 0.1335], ["O", 0.9106, 0.487, 0.7091], ["Hf", 0.4347, 0.878, 0.6291], ["O", 0.0375, 0.5047, 0.5165], ["O", 0.2759, 0.4618, 0.7049], ["La", 0.8841, 0.9362, 0.2811], ["La", 0.3869, 0.2109, 0.9712], ["Hf", 0.9902, 0.6428, 0.6461], ["La", 0.2163, 0.604, 0.8597], ["O", 0.6428, 0.5859, 0.0786], ["O", 0.0807, 0.6317, 0.3044], ["O", 0.4418, 0.6985, 0.6563], ["O", 0.2801, 0.5865, 0.4417], ["O", 0.7166, 0.1031, 0.6053], ["O", 0.2162, 0.1503, 0.6052], ["O", 0.2641, 0.0348, 0.9486], ["O", 0.1822, 0.5855, 0.0644], ["O", 0.8107, 0.6898, 0.9132], ["O", 0.9386, 0.7119, 0.4893], ["La", 0.4061, 0.945, 0.3133], ["Hf", 0.6548, 0.0277, 0.4613], ["O", 0.5017, 0.1154, 0.4235], ["O", 0.4847, 0.0064, 0.9482], ["La", 0.1539, 0.7895, 0.4499], ["O", 0.5532, 0.2658, 0.7392], ["O", 0.5623, 0.3281, 0.0434], ["O", 0.6159, 0.8928, 0.6838], ["O", 0.2555, 0.44, 0.2355], ["O", 0.0579, 0.4291, 0.895], ["O", 0.3118, 0.8993, 0.506], ["O", 0.7654, 0.8592, 0.1083], ["O", 0.7614, 0.1062, 0.3389], ["O", 0.0727, 0.0065, 0.7704], ["O", 0.8996, 0.8027, 0.7018], ["O", 0.9725, 0.7452, 0.0848], ["O", 0.4126, 0.1482, 0.1684], ["O", 0.2882, 0.7558, 0.2616], ["O", 0.6061, 0.8042, 0.9168], ["O", 0.4695, 0.3418, 0.3184], ["O", 0.0107, 0.1396, 0.3016], ["Hf", 0.9036, 0.5291, 0.8828], ["Hf", 0.12, 0.1275, 0.4497], ["O", 0.7655, 0.5225, 0.4555], ["O", 0.3173, 0.8761, 0.7783], ["O", 0.389, 0.6788, 0.9405], ["O", 0.7822, 0.9008, 0.4581], ["Hf", 0.6064, 0.9245, 0.0665], ["O", 0.2177, 0.3087, 0.4271], ["Hf", 0.3606, 0.8683, 0.9541], ["Hf", 0.7161, 0.411, 0.0668], ["La", 0.995, 0.8586, 0.9054], ["Hf", 0.2409, 0.0533, 0.7626], ["O", 0.8349, 0.2034, 0.8031], ["O", 0.7061, 0.3875, 0.2494], ["O", 0.5395, 0.8792, 0.4689], ["O", 0.8173, 0.6923, 0.279], ["Hf", 0.1582, 0.4732, 0.3844], ["O", 0.595, 0.9789, 0.237], ["O", 0.2501, 0.1017, 0.3253], ["La", 0.9088, 0.0182, 0.6395], ["La", 0.5711, 0.604, 0.8748], ["O", 0.6846, 0.6556, 0.7031]]}, "structure_after_r2scan": {"lattice_angstrom": [[11.248, 0.007, 0.126], [0.007, 11.434, -0.303], [0.126, -0.303, 11.405]], "sites_fractional": [["La", 0.4262, 0.247, 0.591], ["La", 0.6684, 0.7302, 0.5031], ["O", 0.0456, 0.9725, 0.4867], ["Hf", 0.8446, 0.1274, 0.9662], ["Hf", 0.9108, 0.5892, 0.3695], ["O", 0.9878, 0.426, 0.2924], ["La", 0.6069, 0.1973, 0.2191], ["Hf", 0.8014, 0.6908, 0.1033], ["O", 0.4769, 0.452, 0.5452], ["O", 0.6847, 0.3196, 0.4934], ["La", 0.4001, 0.5841, 0.2347], ["O", 0.1676, 0.6686, 0.6277], ["O", 0.8846, 0.521, 0.0671], ["Hf", 0.1386, 0.7293, 0.1537], ["O", 0.8515, 0.2789, 0.0625], ["O", 0.743, 0.4448, 0.8878], ["O", 0.4379, 0.8674, 0.1052], ["La", 0.0728, 0.4002, 0.0966], ["O", 0.2466, 0.2242, 0.8264], ["O", 0.8054, 0.9638, 0.8514], ["Hf", 0.3485, 0.5692, 0.5841], ["La", 0.7456, 0.3332, 0.6904], ["O", 0.1953, 0.8171, 0.0064], ["O", 0.9709, 0.0336, 0.0369], ["O", 0.546, 0.609, 0.3682], ["O", 0.6841, 0.0917, 0.031], ["O", 0.4251, 0.0603, 0.6879], ["O", 0.983, 0.2151, 0.5522], ["Hf", 0.3141, 0.2642, 0.2709], ["O", 0.0922, 0.8837, 0.2516], ["La", 0.6153, 0.078, 0.7889], ["O", 0.0281, 0.6558, 0.8269], ["Hf", 0.7305, 0.8003, 0.7912], ["O", 0.2156, 0.2413, 0.115], ["Hf", 0.6055, 0.445, 0.4044], ["La", 0.8742, 0.2788, 0.3846], ["La", 0.1077, 0.3209, 0.7059], ["La", 0.1484, 0.0471, 0.1357], ["O", 0.9136, 0.4842, 0.709], ["Hf", 0.4314, 0.885, 0.6206], ["O", 0.0235, 0.5034, 0.508], ["O", 0.2719, 0.4595, 0.6993], ["La", 0.8859, 0.9353, 0.2818], ["La", 0.3895, 0.2042, 0.9747], ["Hf", 0.9938, 0.637, 0.6427], ["La", 0.2168, 0.5969, 0.8671], ["O", 0.6489, 0.5833, 0.086], ["O", 0.0813, 0.6302, 0.2978], ["O", 0.4457, 0.708, 0.6143], ["O", 0.2822, 0.5768, 0.4266], ["O", 0.714, 0.1085, 0.6029], ["O", 0.2137, 0.1524, 0.6095], ["O", 0.2608, 0.03, 0.9459], ["O", 0.1932, 0.5748, 0.0675], ["O", 0.81, 0.688, 0.9157], ["O", 0.9469, 0.7142, 0.4918], ["La", 0.4057, 0.9476, 0.3102], ["Hf", 0.6539, 0.038, 0.4535], ["O", 0.5028, 0.1332, 0.4254], ["O", 0.4889, 0.008, 0.9371], ["La", 0.154, 0.7896, 0.4433], ["O", 0.5552, 0.2714, 0.7491], ["O", 0.5688, 0.3286, 0.0463], ["O", 0.6167, 0.8864, 0.6868], ["O", 0.2491, 0.4295, 0.2347], ["O", 0.0582, 0.4295, 0.8941], ["O", 0.3064, 0.9072, 0.5046], ["O", 0.7611, 0.8602, 0.1106], ["O", 0.765, 0.1127, 0.3361], ["O", 0.0703, 0.0018, 0.7669], ["O", 0.8956, 0.7933, 0.7051], ["O", 0.9758, 0.7461, 0.0841], ["O", 0.4163, 0.147, 0.1685], ["O", 0.2911, 0.7512, 0.2608], ["O", 0.6058, 0.8024, 0.9266], ["O", 0.4666, 0.3569, 0.3099], ["O", 0.0144, 0.1366, 0.3065], ["Hf", 0.906, 0.531, 0.883], ["Hf", 0.1193, 0.1246, 0.4536], ["O", 0.7613, 0.5385, 0.4527], ["O", 0.3166, 0.8808, 0.7675], ["O", 0.3922, 0.6858, 0.9065], ["O", 0.7823, 0.9096, 0.4584], ["Hf", 0.6038, 0.9319, 0.0661], ["O", 0.208, 0.3092, 0.4275], ["Hf", 0.3632, 0.8676, 0.9431], ["Hf", 0.7222, 0.4115, 0.0726], ["La", 0.996, 0.8561, 0.9042], ["Hf", 0.2385, 0.0523, 0.7632], ["O", 0.8393, 0.1918, 0.8061], ["O", 0.7096, 0.3875, 0.2537], ["O", 0.5399, 0.8947, 0.4662], ["O", 0.8211, 0.7034, 0.2797], ["Hf", 0.1478, 0.4673, 0.3822], ["O", 0.597, 0.9838, 0.241], ["O", 0.2523, 0.1008, 0.3263], ["La", 0.9034, 0.0073, 0.6384], ["La", 0.5784, 0.5958, 0.8867], ["O", 0.6736, 0.6505, 0.7138]]}, "run_times": ["r²SCAN and HSE06 on the channel's crystal in our DFT code (8 atoms): 26 s on 16 vCPUs (Intel Xeon).", "melt, quench and vibrations of the glass with PET-MAD, 6 runs (99 atoms): 818 to 2,254 s each on 4 vCPUs (AMD EPYC, Intel Xeon).", "r²SCAN relaxation of the glass in our DFT code, 6 runs (99 atoms): 129 to 934 s each on 16 vCPUs (AMD EPYC, Intel Xeon).", "levels of the glass in our DFT code, once with HSE06 and twice with dielectric-dependent PBE0, 6 runs (99 atoms): 466 to 1,230 s each on 16 vCPUs (AMD EPYC, Intel Xeon).", "melt and quench of the insulator on the channel with PET-MAD, 10 runs (214 atoms): 467 to 1,202 s each on 16 vCPUs (AMD EPYC, Intel Xeon).", "r²SCAN relaxation of the stack in our DFT code, 10 runs (214 atoms): 199 to 460 s each on 16 vCPUs (AMD EPYC, Intel Xeon)."]}